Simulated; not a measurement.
{"formula": "CsTh2(PO4)3", "space_group": "C2/c", "property": "infrared spectrum", "method": {"name": "r²SCAN, from the harmonic vibrations at Γ and the Born charges", "program": "dft", "known_error": "In our tests of r²SCAN on 200 measured infrared and Raman lines of 41 crystals, half of the frequencies were within 1.6% and nine in ten within 7%, soft ones worst, but no intensity was compared with a measurement."}, "notes": ["By symmetry, the optical modes are 26Ag + 28Bg, seen in Raman spectra alone; and 25Au + 26Bu, seen in infrared spectra alone.", "Only a few kinds of bond are examined in naming a mode's motion, so it may also stretch others.", "The lines are at their harmonic, transverse frequencies. Stability away from Γ wasn't calculated. Intensities are areas, averaged over directions and for a mole of the formula as it's written. A relative one has the largest as 100, and is null where symmetry forbids the line. Brackets give the direction of the field that is absorbed. Only the main shares of the kinetic energy are given.", "The values leave out spin–orbit coupling.", "The remaining notes are on the crystal's structure and ground state.", "The gap in r²SCAN is typically 20 to 30% too narrow, by our tests."], "caution": "Some of these results are doubtful; see the notes after them.", "values": {"infrared_active_lines": 51, "strongest_line_cm-1": 1076, "its_intensity_km_per_mol": 2646, "total_intensity_km_per_mol": 15137, "highest_polar_longitudinal_frequency_cm-1": 1181, "lines": [{"frequency_cm-1": 4, "symmetry": "Bu (⊥ b)", "relative_intensity": 0, "raman_active": false, "kinetic_energy": "Cs 81%"}, {"frequency_cm-1": 34, "symmetry": "Bg", "relative_intensity": null, "raman_active": true, "kinetic_energy": "Cs 97%"}, {"frequency_cm-1": 58, "symmetry": "Bg", "relative_intensity": null, "raman_active": true, "kinetic_energy": "Th 50%, O 25%, Cs 23%"}, {"frequency_cm-1": 74, "symmetry": "Ag", "relative_intensity": null, "raman_active": true, "kinetic_energy": "Cs 63%, O 15%"}, {"frequency_cm-1": 75, "symmetry": "Au (∥ b)", "relative_intensity": 0, "raman_active": false, "kinetic_energy": "Th 41%, Cs 36%, O 16%"}, {"frequency_cm-1": 78, "symmetry": "Bu (⊥ b)", "relative_intensity": 0, "raman_active": false, "kinetic_energy": "Th 49%, Cs 37%"}, {"frequency_cm-1": 81, "symmetry": "Ag", "relative_intensity": null, "raman_active": true, "kinetic_energy": "Th 81%"}, {"frequency_cm-1": 90, "symmetry": "Bg", "relative_intensity": null, "raman_active": true, "kinetic_energy": "Cs 48%, Th 32%, O 16%"}, {"frequency_cm-1": 94, "symmetry": "Ag", "relative_intensity": null, "raman_active": true, "kinetic_energy": "Th 81%"}, {"frequency_cm-1": 97, "symmetry": "Bu (⊥ b)", "relative_intensity": 0, "raman_active": false, "kinetic_energy": "Th 45%, Cs 34%"}, {"frequency_cm-1": 97, "symmetry": "Au (∥ b)", "relative_intensity": 0, "raman_active": false, "kinetic_energy": "Th 63%, Cs 23%"}, {"frequency_cm-1": 100, "symmetry": "Bg", "relative_intensity": null, "raman_active": true, "kinetic_energy": "Th 61%, Cs 23%"}, {"frequency_cm-1": 114, "symmetry": "Bu (⊥ b)", "relative_intensity": 5, "raman_active": false, "kinetic_energy": "O 54%, P 22%", "motion": "shifts PO₄ groups"}, {"frequency_cm-1": 117, "symmetry": "Bg", "relative_intensity": null, "raman_active": true, "kinetic_energy": "Th 86%"}, {"frequency_cm-1": 128, "symmetry": "Bg", "relative_intensity": null, "raman_active": true, "kinetic_energy": "O 68%, Th 25%", "motion": "turns PO₄ groups"}, {"frequency_cm-1": 143, "symmetry": "Ag", "relative_intensity": null, "raman_active": true, "kinetic_energy": "Th 71%, O 22%"}, {"frequency_cm-1": 145, "symmetry": "Bu (⊥ b)", "relative_intensity": 22, "raman_active": false, "kinetic_energy": "O 55%, Th 26%, P 16%", "motion": "shifts PO₄ groups"}, {"frequency_cm-1": 147, "symmetry": "Bg", "relative_intensity": null, "raman_active": true, "kinetic_energy": "O 75%, P 15%"}, {"frequency_cm-1": 150, "symmetry": "Au (∥ b)", "relative_intensity": 0, "raman_active": false, "kinetic_energy": "Th 73%, O 19%"}, {"frequency_cm-1": 158, "symmetry": "Bg", "relative_intensity": null, "raman_active": true, "kinetic_energy": "O 78%"}, {"frequency_cm-1": 162, "symmetry": "Ag", "relative_intensity": null, "raman_active": true, "kinetic_energy": "O 80%"}, {"frequency_cm-1": 175, "symmetry": "Au (∥ b)", "relative_intensity": 4, "raman_active": false, "kinetic_energy": "O 76%"}, {"frequency_cm-1": 176, "symmetry": "Au (∥ b)", "relative_intensity": 0, "raman_active": false, "kinetic_energy": "O 65%, P 19%", "motion": "shifts PO₄ groups"}, {"frequency_cm-1": 180, "symmetry": "Bg", "relative_intensity": null, "raman_active": true, "kinetic_energy": "O 83%", "motion": "turns PO₄ groups"}, {"frequency_cm-1": 180, "symmetry": "Ag", "relative_intensity": null, "raman_active": true, "kinetic_energy": "O 62%, P 21%, Th 15%", "motion": "shifts PO₄ groups"}, {"frequency_cm-1": 181, "symmetry": "Ag", "relative_intensity": null, "raman_active": true, "kinetic_energy": "O 69%, Cs 16%"}, {"frequency_cm-1": 184, "symmetry": "Bu (⊥ b)", "relative_intensity": 1, "raman_active": false, "kinetic_energy": "O 90%", "motion": "turns PO₄ groups"}, {"frequency_cm-1": 190, "symmetry": "Bu (⊥ b)", "relative_intensity": 0, "raman_active": false, "kinetic_energy": "O 87%", "motion": "turns PO₄ groups"}, {"frequency_cm-1": 194, "symmetry": "Au (∥ b)", "relative_intensity": 19, "raman_active": false, "kinetic_energy": "O 51%, P 21%", "motion": "shifts PO₄ groups"}, {"frequency_cm-1": 199, "symmetry": "Ag", "relative_intensity": null, "raman_active": true, "kinetic_energy": "O 70%, P 18%", "motion": "shifts PO₄ groups"}, {"frequency_cm-1": 206, "symmetry": "Bg", "relative_intensity": null, "raman_active": true, "kinetic_energy": "O 71%, P 21%", "motion": "shifts PO₄ groups"}, {"frequency_cm-1": 208, "symmetry": "Au (∥ b)", "relative_intensity": 8, "raman_active": false, "kinetic_energy": "O 68%, P 19%", "motion": "shifts PO₄ groups"}, {"frequency_cm-1": 209, "symmetry": "Bu (⊥ b)", "relative_intensity": 29, "raman_active": false, "kinetic_energy": "O 55%, Th 29%, P 15%", "motion": "shifts PO₄ groups"}, {"frequency_cm-1": 212, "symmetry": "Ag", "relative_intensity": null, "raman_active": true, "kinetic_energy": "O 68%, P 22%", "motion": "shifts PO₄ groups"}, {"frequency_cm-1": 213, "symmetry": "Au (∥ b)", "relative_intensity": 8, "raman_active": false, "kinetic_energy": "O 80%", "motion": "turns PO₄ groups"}, {"frequency_cm-1": 224, "symmetry": "Ag", "relative_intensity": null, "raman_active": true, "kinetic_energy": "O 81%", "motion": "turns PO₄ groups"}, {"frequency_cm-1": 225, "symmetry": "Bg", "relative_intensity": null, "raman_active": true, "kinetic_energy": "O 87%", "motion": "turns PO₄ groups"}, {"frequency_cm-1": 229, "symmetry": "Bu (⊥ b)", "relative_intensity": 3, "raman_active": false, "kinetic_energy": "O 90%", "motion": "turns PO₄ groups"}, {"frequency_cm-1": 235, "symmetry": "Ag", "relative_intensity": null, "raman_active": true, "kinetic_energy": "O 90%", "motion": "turns PO₄ groups"}, {"frequency_cm-1": 241, "symmetry": "Au (∥ b)", "relative_intensity": 0, "raman_active": false, "kinetic_energy": "O 92%", "motion": "turns PO₄ groups"}, {"frequency_cm-1": 242, "symmetry": "Bg", "relative_intensity": null, "raman_active": true, "kinetic_energy": "O 69%, P 22%", "motion": "shifts PO₄ groups"}, {"frequency_cm-1": 242, "symmetry": "Bu (⊥ b)", "relative_intensity": 2, "raman_active": false, "kinetic_energy": "O 76%, P 21%", "motion": "shifts PO₄ groups"}, {"frequency_cm-1": 244, "symmetry": "Au (∥ b)", "relative_intensity": 3, "raman_active": false, "kinetic_energy": "O 85%", "motion": "turns PO₄ groups"}, {"frequency_cm-1": 257, "symmetry": "Au (∥ b)", "relative_intensity": 3, "raman_active": false, "kinetic_energy": "O 91%", "motion": "turns PO₄ groups"}, {"frequency_cm-1": 257, "symmetry": "Bg", "relative_intensity": null, "raman_active": true, "kinetic_energy": "O 81%, P 16%", "motion": "stretches Th–O"}, {"frequency_cm-1": 263, "symmetry": "Bg", "relative_intensity": null, "raman_active": true, "kinetic_energy": "O 87%", "motion": "turns PO₄ groups"}, {"frequency_cm-1": 264, "symmetry": "Bu (⊥ b)", "relative_intensity": 9, "raman_active": false, "kinetic_energy": "O 85%", "motion": "stretches Th–O"}, {"frequency_cm-1": 275, "symmetry": "Bu (⊥ b)", "relative_intensity": 0, "raman_active": false, "kinetic_energy": "O 86%", "motion": "turns PO₄ groups"}, {"frequency_cm-1": 287, "symmetry": "Bg", "relative_intensity": null, "raman_active": true, "kinetic_energy": "O 73%, P 24%", "motion": "shifts PO₄ groups"}, {"frequency_cm-1": 288, "symmetry": "Ag", "relative_intensity": null, "raman_active": true, "kinetic_energy": "O 99%", "motion": "turns PO₄ groups"}, {"frequency_cm-1": 301, "symmetry": "Bu (⊥ b)", "relative_intensity": 6, "raman_active": false, "kinetic_energy": "O 89%", "motion": "turns PO₄ groups"}, {"frequency_cm-1": 369, "symmetry": "Au (∥ b)", "relative_intensity": 0, "raman_active": false, "kinetic_energy": "O 99%", "motion": "bends PO₄ groups"}, {"frequency_cm-1": 373, "symmetry": "Bu (⊥ b)", "relative_intensity": 0, "raman_active": false, "kinetic_energy": "O 99%", "motion": "bends PO₄ groups"}, {"frequency_cm-1": 380, "symmetry": "Ag", "relative_intensity": null, "raman_active": true, "kinetic_energy": "O 100%", "motion": "bends PO₄ groups"}, {"frequency_cm-1": 403, "symmetry": "Bg", "relative_intensity": null, "raman_active": true, "kinetic_energy": "O 99%", "motion": "bends PO₄ groups"}, {"frequency_cm-1": 405, "symmetry": "Au (∥ b)", "relative_intensity": 0, "raman_active": false, "kinetic_energy": "O 96%", "motion": "bends PO₄ groups"}, {"frequency_cm-1": 412, "symmetry": "Ag", "relative_intensity": null, "raman_active": true, "kinetic_energy": "O 97%", "motion": "bends PO₄ groups"}, {"frequency_cm-1": 445, "symmetry": "Ag", "relative_intensity": null, "raman_active": true, "kinetic_energy": "O 100%", "motion": "bends PO₄ groups"}, {"frequency_cm-1": 453, "symmetry": "Au (∥ b)", "relative_intensity": 0, "raman_active": false, "kinetic_energy": "O 98%", "motion": "bends PO₄ groups"}, {"frequency_cm-1": 462, "symmetry": "Bu (⊥ b)", "relative_intensity": 2, "raman_active": false, "kinetic_energy": "O 95%", "motion": "bends PO₄ groups"}, {"frequency_cm-1": 476, "symmetry": "Bg", "relative_intensity": null, "raman_active": true, "kinetic_energy": "O 93%", "motion": "bends PO₄ groups"}, {"frequency_cm-1": 491, "symmetry": "Au (∥ b)", "relative_intensity": 1, "raman_active": false, "kinetic_energy": "O 93%", "motion": "bends PO₄ groups"}, {"frequency_cm-1": 503, "symmetry": "Ag", "relative_intensity": null, "raman_active": true, "kinetic_energy": "O 94%", "motion": "bends PO₄ groups"}, {"frequency_cm-1": 523, "symmetry": "Au (∥ b)", "relative_intensity": 7, "raman_active": false, "kinetic_energy": "O 70%, P 30%", "motion": "bends PO₄ groups"}, {"frequency_cm-1": 526, "symmetry": "Ag", "relative_intensity": null, "raman_active": true, "kinetic_energy": "O 71%, P 28%", "motion": "bends PO₄ groups"}, {"frequency_cm-1": 536, "symmetry": "Bu (⊥ b)", "relative_intensity": 15, "raman_active": false, "kinetic_energy": "O 76%, P 24%", "motion": "bends PO₄ groups"}, {"frequency_cm-1": 542, "symmetry": "Bu (⊥ b)", "relative_intensity": 3, "raman_active": false, "kinetic_energy": "O 73%, P 27%", "motion": "bends PO₄ groups"}, {"frequency_cm-1": 549, "symmetry": "Ag", "relative_intensity": null, "raman_active": true, "kinetic_energy": "O 76%, P 24%", "motion": "bends PO₄ groups"}, {"frequency_cm-1": 550, "symmetry": "Bg", "relative_intensity": null, "raman_active": true, "kinetic_energy": "O 79%, P 21%", "motion": "bends PO₄ groups"}, {"frequency_cm-1": 553, "symmetry": "Au (∥ b)", "relative_intensity": 4, "raman_active": false, "kinetic_energy": "O 81%, P 19%", "motion": "bends PO₄ groups"}, {"frequency_cm-1": 562, "symmetry": "Bg", "relative_intensity": null, "raman_active": true, "kinetic_energy": "O 79%, P 20%", "motion": "bends PO₄ groups"}, {"frequency_cm-1": 565, "symmetry": "Ag", "relative_intensity": null, "raman_active": true, "kinetic_energy": "O 77%, P 23%", "motion": "bends PO₄ groups"}, {"frequency_cm-1": 568, "symmetry": "Bu (⊥ b)", "relative_intensity": 1, "raman_active": false, "kinetic_energy": "O 77%, P 22%", "motion": "bends PO₄ groups"}, {"frequency_cm-1": 572, "symmetry": "Au (∥ b)", "relative_intensity": 1, "raman_active": false, "kinetic_energy": "O 82%, P 18%", "motion": "bends PO₄ groups"}, {"frequency_cm-1": 572, "symmetry": "Bg", "relative_intensity": null, "raman_active": true, "kinetic_energy": "O 80%, P 20%", "motion": "bends PO₄ groups"}, {"frequency_cm-1": 600, "symmetry": "Bu (⊥ b)", "relative_intensity": 31, "raman_active": false, "kinetic_energy": "O 70%, P 30%", "motion": "bends PO₄ groups"}, {"frequency_cm-1": 608, "symmetry": "Bg", "relative_intensity": null, "raman_active": true, "kinetic_energy": "O 73%, P 27%", "motion": "bends PO₄ groups"}, {"frequency_cm-1": 618, "symmetry": "Ag", "relative_intensity": null, "raman_active": true, "kinetic_energy": "O 76%, P 24%", "motion": "bends PO₄ groups"}, {"frequency_cm-1": 623, "symmetry": "Bg", "relative_intensity": null, "raman_active": true, "kinetic_energy": "O 79%, P 21%", "motion": "bends PO₄ groups"}, {"frequency_cm-1": 628, "symmetry": "Bu (⊥ b)", "relative_intensity": 0, "raman_active": false, "kinetic_energy": "O 80%, P 20%", "motion": "bends PO₄ groups"}, {"frequency_cm-1": 635, "symmetry": "Au (∥ b)", "relative_intensity": 0, "raman_active": false, "kinetic_energy": "O 73%, P 27%", "motion": "bends PO₄ groups"}, {"frequency_cm-1": 924, "symmetry": "Bu (⊥ b)", "relative_intensity": 70, "raman_active": false, "kinetic_energy": "O 64%, P 36%", "motion": "stretches P–O antisymmetrically"}, {"frequency_cm-1": 926, "symmetry": "Au (∥ b)", "relative_intensity": 9, "raman_active": false, "kinetic_energy": "O 65%, P 35%", "motion": "stretches P–O antisymmetrically"}, {"frequency_cm-1": 927, "symmetry": "Ag", "relative_intensity": null, "raman_active": true, "kinetic_energy": "O 70%, P 30%", "motion": "stretches P–O antisymmetrically"}, {"frequency_cm-1": 943, "symmetry": "Au (∥ b)", "relative_intensity": 0, "raman_active": false, "kinetic_energy": "O 91%", "motion": "stretches P–O"}, {"frequency_cm-1": 944, "symmetry": "Ag", "relative_intensity": null, "raman_active": true, "kinetic_energy": "O 88%", "motion": "stretches P–O"}, {"frequency_cm-1": 957, "symmetry": "Bu (⊥ b)", "relative_intensity": 37, "raman_active": false, "kinetic_energy": "O 85%, P 15%", "motion": "stretches P–O"}, {"frequency_cm-1": 959, "symmetry": "Bg", "relative_intensity": null, "raman_active": true, "kinetic_energy": "O 82%, P 18%", "motion": "stretches P–O"}, {"frequency_cm-1": 961, "symmetry": "Au (∥ b)", "relative_intensity": 0, "raman_active": false, "kinetic_energy": "O 96%", "motion": "stretches P–O"}, {"frequency_cm-1": 970, "symmetry": "Ag", "relative_intensity": null, "raman_active": true, "kinetic_energy": "O 91%", "motion": "stretches P–O"}, {"frequency_cm-1": 972, "symmetry": "Bg", "relative_intensity": null, "raman_active": true, "kinetic_energy": "O 72%, P 28%", "motion": "stretches P–O"}, {"frequency_cm-1": 993, "symmetry": "Bu (⊥ b)", "relative_intensity": 23, "raman_active": false, "kinetic_energy": "O 67%, P 33%", "motion": "stretches P–O antisymmetrically"}, {"frequency_cm-1": 995, "symmetry": "Ag", "relative_intensity": null, "raman_active": true, "kinetic_energy": "O 65%, P 35%", "motion": "stretches P–O antisymmetrically"}, {"frequency_cm-1": 1005, "symmetry": "Bg", "relative_intensity": null, "raman_active": true, "kinetic_energy": "O 60%, P 40%", "motion": "stretches P–O antisymmetrically"}, {"frequency_cm-1": 1010, "symmetry": "Au (∥ b)", "relative_intensity": 43, "raman_active": false, "kinetic_energy": "O 60%, P 40%", "motion": "stretches P–O antisymmetrically"}, {"frequency_cm-1": 1034, "symmetry": "Ag", "relative_intensity": null, "raman_active": true, "kinetic_energy": "O 65%, P 35%", "motion": "stretches P–O antisymmetrically"}, {"frequency_cm-1": 1049, "symmetry": "Bu (⊥ b)", "relative_intensity": 62, "raman_active": false, "kinetic_energy": "O 58%, P 42%", "motion": "stretches P–O antisymmetrically"}, {"frequency_cm-1": 1056, "symmetry": "Au (∥ b)", "relative_intensity": 2, "raman_active": false, "kinetic_energy": "O 63%, P 36%", "motion": "stretches P–O antisymmetrically"}, {"frequency_cm-1": 1060, "symmetry": "Bg", "relative_intensity": null, "raman_active": true, "kinetic_energy": "O 59%, P 41%", "motion": "stretches P–O antisymmetrically"}, {"frequency_cm-1": 1067, "symmetry": "Ag", "relative_intensity": null, "raman_active": true, "kinetic_energy": "O 56%, P 44%", "motion": "stretches P–O antisymmetrically"}, {"frequency_cm-1": 1076, "symmetry": "Bg", "relative_intensity": null, "raman_active": true, "kinetic_energy": "O 54%, P 46%", "motion": "stretches P–O antisymmetrically"}, {"frequency_cm-1": 1076, "symmetry": "Au (∥ b)", "relative_intensity": 100, "raman_active": false, "kinetic_energy": "O 56%, P 44%", "motion": "stretches P–O antisymmetrically"}, {"frequency_cm-1": 1079, "symmetry": "Bu (⊥ b)", "relative_intensity": 31, "raman_active": false, "kinetic_energy": "O 55%, P 44%", "motion": "stretches P–O antisymmetrically"}, {"frequency_cm-1": 1109, "symmetry": "Bg", "relative_intensity": null, "raman_active": true, "kinetic_energy": "O 57%, P 43%", "motion": "stretches P–O antisymmetrically"}, {"frequency_cm-1": 1138, "symmetry": "Bu (⊥ b)", "relative_intensity": 0, "raman_active": false, "kinetic_energy": "O 58%, P 42%", "motion": "stretches P–O antisymmetrically"}]}, "structure": {"cell": {"a": 17.996, "b": 6.992, "c": 8.189, "beta": 103.22}, "sites": [["Cs", "4e", 0, 0.0879, 0.25], ["Th", "8f", 0.155, 0.4065, 0.0318], ["P", "4e", 0, 0.5889, 0.25], ["P", "8f", 0.1929, 0.0918, 0.6791], ["O", "8f", 0.0275, 0.2937, 0.9108], ["O", "8f", 0.0718, 0.4694, 0.2428], ["O", "8f", 0.1473, 0.0931, 0.1445], ["O", "8f", 0.156, 0.2563, 0.5681], ["O", "8f", 0.2044, 0.1521, 0.8671], ["O", "8f", 0.2229, 0.4466, 0.3304]], "relaxed_in": "r²SCAN", "starting_structure": "a calculated one from the Materials Project"}, "ground_state": {"method": "r²SCAN", "program": "dft", "energy_above_hull_meV_per_atom": 0, "magnetic_order": "none"}, "notes_on_the_results": {"notes": ["The Born charges, as means over directions and each element's atoms, are 1.45 for Cs, 5.60 for Th, 3.70 for P and −1.98 for O. A line's dipole needn't follow from the mean Born charges, since their principal values run from 2.74 to 4.75 for P and from −3.62 to −1.02 for O.", "The polar mode at 4 cm⁻¹ is so soft that a small error in the forces would move it far.", "The lowest vibration at Γ, at 4 cm⁻¹, is too near zero to tell whether the crystal would distort."]}, "run_times": {"this_property": ["r²SCAN DFPT Γ-point phonons, permittivity and Born charges with their ground state (36 atoms, 30 k-points, further k-points of its own for the field's response): 2.0 min on 16 vCPUs (AMD EPYC)."]}}